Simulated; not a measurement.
{"formula": "Sr2Cu3As4", "space_group": "P-4m2", "property": "electric field gradients and quadrupole couplings", "method": {"name": "r²SCAN", "program": "dft", "known_error": "In our tests on 74 crystals, 83 quadrupole couplings of various elements lay typically 10% from the measured ones, and within 25% four times in five, though small ones can be far off."}, "notes": ["The gradients are for atoms at rest. Vzz is the tensor's principal value of largest size. A coupling is the size of eQVzz/h, for the isotope's tabulated quadrupole moment Q (Stone, IAEA, INDC(NDS)-0833, 2021). A site's number counts its element's sites in the structure's order."], "caution": "Some of these results are doubtful; see the notes after them.", "structure": {"cell": {"a": 4.241, "c": 10.093}, "sites": [["Sr", "2g", 0, 0.5, 0.2646], ["Cu", "1a", 0, 0, 0], ["Cu", "1b", 0.5, 0.5, 0], ["Cu", "1c", 0.5, 0.5, 0.5], ["As", "2g", 0, 0.5, 0.6218], ["As", "2g", 0, 0.5, 0.8721]], "relaxed_in": "r²SCAN", "starting_structure": "a calculated one, made by putting other elements into a structure from the Materials Project or the Crystallography Open Database and relaxing it with the learned potential PET-OMat"}, "values": {"sites": {"Sr": {"Vzz_1e21_V_per_m2": 1.1, "asymmetry": 0.46, "isotope": "87Sr", "quadrupole_coupling_size_MHz": 8.12, "highest_NQR_line_MHz": 1.33}, "Cu1": {"Vzz_1e21_V_per_m2": -0.2, "asymmetry": 0.0, "Vzz_axis": "along c", "isotope": "63Cu", "quadrupole_coupling_size_MHz": 1.07, "highest_NQR_line_MHz": 0.533}, "Cu2": {"Vzz_1e21_V_per_m2": -0.32, "asymmetry": 0.0, "Vzz_axis": "along c", "isotope": "63Cu", "quadrupole_coupling_size_MHz": 1.69, "highest_NQR_line_MHz": 0.844}, "Cu3": {"Vzz_1e21_V_per_m2": 0.23, "asymmetry": 0.0, "Vzz_axis": "along c", "isotope": "63Cu", "quadrupole_coupling_size_MHz": 1.21, "highest_NQR_line_MHz": 0.605}, "As1": {"Vzz_1e21_V_per_m2": 26.8, "asymmetry": 0.34, "isotope": "75As", "quadrupole_coupling_size_MHz": 202, "highest_NQR_line_MHz": 103}, "As2": {"Vzz_1e21_V_per_m2": 17.2, "asymmetry": 0.25, "isotope": "75As", "quadrupole_coupling_size_MHz": 130, "highest_NQR_line_MHz": 65.4}}}, "ground_state": {"method": "r²SCAN", "program": "dft", "energy_above_hull_meV_per_atom": 13, "magnetic_order": "none"}, "notes_on_the_results": {"notes": ["At Cu2, a coarser mesh of k-points changes the gradient by 6%.", "By Löwdin's projections, Cu1's d orbitals hold 9.75 electrons, and dxy + dx²−y² − (dxz + dyz)/2 − dz² is +0.01, with z along the axis of Vzz; Cu2's d orbitals hold 9.76 electrons, and dxy + dx²−y² − (dxz + dyz)/2 − dz² is 0.00, with z along the axis of Vzz; Cu3's d orbitals hold 9.72 electrons, and dxy + dx²−y² − (dxz + dyz)/2 − dz² is −0.01, with z along the axis of Vzz. These counts move charge from anions to cations, so they compare only between sites with like neighbours, and to about 0.03 electron. A positive imbalance makes Vzz more positive, but uneven p orbitals, which aren't counted, often outweigh it.", "At Sr, As1 and As2, a coarser mesh of k-points may change the gradient by up to a quarter, or by 0.04 × 10²¹ V/m² where it is small."]}, "run_times": {"this_property": ["r²SCAN single point with electric field gradients (9 atoms, 2,250 k-points): 37 s on 16 vCPUs (AMD EPYC).", "r²SCAN single point with electric field gradients (9 atoms, 1,024 k-points): 61 s on 4 vCPUs (AMD EPYC).", "r²SCAN single point (9 atoms, 486 k-points): 41 s on 4 vCPUs (AMD EPYC).", "Together these used 17 vCPU-minutes."]}}